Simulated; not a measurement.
{"material": "Tb on GaN(10-10)", "family": "contacts to nitride semiconductors", "design": {"semiconductor": "GaN", "face": "(10-10)", "contact": "Tb"}, "name": "Tb on GaN(10-10)", "semiconductor": "GaN", "semiconductor_face": "(10-10)", "contact": "Tb", "contact_structure": "hcp", "contact_space_group": "P6_3/mmc", "spin": "none, so any magnetic order is left out", "terminating_element": null, "segregated_element": null, "method": "Periodic cells of alternating semiconductor and contact, each with two interfaces and its own orientation of the contact, which takes the strain. The learned potential PET-MAD chose each cell's endings and arrangement. Our DFT code then relaxed all but the semiconductor's middle in r²SCAN (PAW, 480 eV). A barrier joins r²SCAN's Fermi level to the bulk's HSE06 band edges through the electrostatic potential in that middle, with spin–orbit coupling in the valence edge. It and the interface energy are means of the cell's two interfaces. The interface energy is against the bulk semiconductor and the strained contact, whose strain energy is the learned potential's, at the chemical potentials given, which are in the middle of any range that is left free, and against the pure element for any added atoms. That with no reservoir has each cell at the potentials that favour it least, of those that the two crystals allow. A relaxation has settled once its forces are under 0.12 eV/Å and the next step promises under 0.03 eV, or once they are under 0.35 eV/Å and two steps have gained under 0.03 eV.", "check_against_measurements": {"summary": "This method failed its comparison with measurements on such contacts. Against published electron barriers of 13 contacts on GaN and AlN, it was 1.16 eV off (root mean square), though studies of n-type and p-type layers differ by more than that among themselves. Within one study, the difference between two contacts was 1.00 eV off, which is worse than the 0.42 eV of predicting none. AlGaN₂, BN, most compounds and interface energies are unchecked. That comparison came before the search was made to favour stoichiometric faces, and a rerun of most of its cases was still worse than predicting none. The calculated gaps of GaN and AlN are 3.15 and 5.61 eV, against a measured 3.43 (Liu et al., MRS Proceedings) and 6.02 (Physical Review B 82, 075208, 2010). So these values are this method's, and aren't known to be a real contact's.", "properties": {}}, "known_limit": "Where our DFT code holds a lanthanide's 4f shell in the core, it uses pslibrary's PAW files with an added f projector. That projector was set by agreement with VASP, so a repeat in VASP isn't wholly independent.", "notes": ["the 4f electrons of Tb are held in the core, as for a trivalent atom", "every interface is clean and at 0 K; the search lets the outer 3 to 4 Å of each crystal mix, which for a reactive metal can take up most or all of the contact, as that may be only 11 Å thick", "the search is short and can miss the lowest arrangement, and the barriers have no image lowering or band bending", "the k-mesh is shifted to leave out the zone's centre, so states at a band's very edge aren't sampled; a negative barrier means that the Fermi level lies in the band, and its size is rough", "VASP supplied the band edges' small steps from the k-mesh to the true extrema, and the spin–orbit shift", "the learned potential was given Y in place of Tb", "in choosing the cells, any more or less N than a stoichiometric face has was priced at whichever end of the semiconductor's range of chemical potentials favours it least"], "caution": "Some of these results are doubtful; see the notes after them.", "electron_barrier_eV": 1.28, "hole_barrier_eV": 1.88, "hse06_band_gap_eV": 3.15, "interface_energy_J_per_m2": -2.24, "interface_energy_with_no_reservoir_J_per_m2": -2.08, "values_are": "means over the cells", "cells_without_a_result": 0, "barrier_standard_error_eV": 0.41, "barrier_standard_error_is": "from the difference between a cell's two interfaces", "chemical_potentials_against_the_elements_eV": {"Ga": -0.65, "N": -0.65, "Tb": 0.0}, "cells": [{"contact_face": "(0001)", "contact_strains_percent": [0.8, -5.2], "area_angstrom2": 33.1, "formula": "Ga30N31Tb19", "electron_barrier_eV": 1.28, "hole_barrier_eV": 1.88, "interface_energy_J_per_m2": -2.24, "rough_electron_barriers_at_the_semiconductors_upper_and_lower_faces_from_the_field_in_its_middle_eV": [0.86, 1.69], "k_mesh": [6, 6, 1], "largest_force_eV_per_angstrom": 0.105, "relaxation_settled": true, "thickest_mixed_layer_angstrom": 4.3, "contact_atoms": 19, "contact_atoms_over_3.6_angstrom_from_the_semiconductors": 6, "structure_from_the_learned_potential": {"lattice_angstrom": [[3.188, 5.194, 0.0], [-3.188, 5.194, 0.0], [0.014, -3.724, 39.824]], "species": ["Tb", "Tb", "Tb", "Ga", "Tb", "Tb", "N", "N", "Tb", "Tb", "Ga", "Ga", "N", "Ga", "N", "N", "Ga", "Ga", "N", "Ga", "N", "N", "Ga", "Ga", "N", "Ga", "N", "Ga", "N", "Ga", "N", "Ga", "N", "Ga", "N", "Ga", "N", "Ga", "N", "Ga", "N", "Ga", "N", "Ga", "N", "Ga", "N", "Ga", "N", "Ga", "N", "Ga", "N", "Ga", "N", "Ga", "Ga", "N", "N", "N", "Ga", "N", "Ga", "Tb", "Ga", "N", "N", "Tb", "Tb", "Ga", "N", "Tb", "Tb", "Tb", "Tb", "Tb", "Tb", "Tb", "Tb", "Tb"], "cartesian_positions_angstrom": [[1.228, 3.936, -17.251], [1.326, 7.47, -17.021], [-1.874, 5.724, -16.64], [0.11, 2.594, -14.841], [1.596, 5.268, -13.953], [-1.74, 3.394, -12.452], [-0.639, 9.231, -12.444], [0.704, 6.514, -12.356], [-1.394, 7.19, -12.25], [1.57, 5.196, -10.594], [-1.585, 5.001, -9.981], [0.201, 2.611, -9.28], [0.035, 0.672, -9.186], [-0.195, 7.798, -9.193], [-0.059, 5.87, -9.131], [0.008, 3.235, -7.41], [-0.01, 10.409, -7.346], [0.004, 5.202, -7.333], [-0.005, 8.45, -7.357], [1.598, 7.795, -6.462], [1.593, 5.844, -6.43], [-1.599, 5.832, -6.419], [-1.598, 7.786, -6.426], [1.595, 5.2, -4.59], [1.592, 3.243, -4.603], [-1.595, 5.19, -4.587], [-1.591, 3.234, -4.616], [0.0, 2.599, -3.682], [0.0, 0.642, -3.682], [0.0, 7.792, -3.682], [0.0, 5.836, -3.682], [0.0, 0.002, -1.841], [0.0, 8.433, -1.841], [0.0, 5.196, -1.841], [0.0, 3.239, -1.841], [1.594, 2.599, -0.92], [-1.594, 5.836, -0.92], [-1.594, 2.599, -0.92], [1.594, 5.836, -0.92], [-1.594, 5.196, 0.92], [-1.594, 3.239, 0.92], [1.594, 5.196, 0.92], [1.594, 3.239, 0.92], [0.0, 7.792, 1.841], [0.0, 5.836, 1.841], [0.0, 2.599, 1.841], [0.0, 0.642, 1.841], [0.0, 5.196, 3.682], [0.0, 3.239, 3.682], [0.0, 0.002, 3.682], [0.0, 8.433, 3.682], [-1.588, 2.615, 4.613], [1.612, 5.849, 4.575], [1.59, 2.598, 4.609], [-1.616, 5.837, 4.593], [1.606, 5.188, 6.366], [-1.61, 5.21, 6.422], [-1.578, 3.262, 6.481], [1.585, 3.242, 6.483], [0.004, 5.878, 7.155], [0.007, 7.813, 7.361], [-0.053, 0.649, 7.455], [-0.008, 2.664, 7.501], [0.506, 5.536, 9.235], [-2.723, 5.277, 9.278], [0.171, 7.927, 9.314], [0.141, 3.308, 9.345], [-1.515, 7.78, 10.676], [-1.483, 3.237, 10.89], [2.458, 5.491, 11.641], [-1.02, 3.652, 13.147], [0.102, 5.45, 13.499], [0.154, 9.001, 14.011], [0.069, 2.01, 14.027], [-0.977, 7.175, 16.881], [2.125, 5.505, 16.936], [-0.967, 3.799, 16.991], [0.063, 2.041, 19.898], [0.165, 5.506, 19.91], [0.097, 8.912, 19.802]]}, "structure_relaxed_in_r2scan": {"lattice_angstrom": [[3.188, 5.194, 0.0], [-3.188, 5.194, 0.0], [0.259, -3.921, 39.677]], "species": ["Tb", "Tb", "Tb", "Ga", "Tb", "Tb", "N", "N", "Tb", "Tb", "Ga", "Ga", "N", "Ga", "N", "N", "Ga", "Ga", "N", "Ga", "N", "N", "Ga", "Ga", "N", "Ga", "N", "Ga", "N", "Ga", "N", "Ga", "N", "Ga", "N", "Ga", "N", "Ga", "N", "Ga", "N", "Ga", "N", "Ga", "N", "Ga", "N", "Ga", "N", "Ga", "N", "Ga", "N", "Ga", "N", "Ga", "Ga", "N", "N", "N", "Ga", "N", "Ga", "Tb", "Ga", "N", "N", "Tb", "Tb", "Ga", "N", "Tb", "Tb", "Tb", "Tb", "Tb", "Tb", "Tb", "Tb", "Tb"], "cartesian_positions_angstrom": [[0.947, 4.225, -17.309], [1.034, 7.725, -16.992], [-2.158, 6.021, -16.858], [0.01, 2.734, -14.906], [1.688, 5.217, -14.024], [-1.681, 3.348, -12.256], [-0.586, 9.118, -12.543], [0.813, 6.427, -12.429], [-1.299, 7.049, -12.578], [1.643, 5.125, -10.615], [-1.598, 5.343, -10.093], [0.046, 2.631, -9.291], [0.002, 0.7, -9.118], [0.05, 7.799, -9.232], [-0.008, 5.862, -9.125], [0.006, 3.253, -7.399], [-0.008, 10.413, -7.333], [0.001, 5.211, -7.336], [0.007, 8.452, -7.368], [1.602, 7.796, -6.456], [1.591, 5.847, -6.41], [-1.596, 5.843, -6.409], [-1.591, 7.791, -6.459], [1.594, 5.195, -4.594], [1.593, 3.239, -4.605], [-1.595, 5.196, -4.594], [-1.591, 3.24, -4.603], [0.0, 2.599, -3.682], [0.0, 0.642, -3.682], [0.0, 7.792, -3.682], [0.0, 5.836, -3.682], [0.0, 0.002, -1.841], [0.0, 8.433, -1.841], [0.0, 5.196, -1.841], [0.0, 3.239, -1.841], [1.594, 2.599, -0.92], [-1.594, 5.836, -0.92], [-1.594, 2.599, -0.92], [1.594, 5.836, -0.92], [-1.594, 5.196, 0.92], [-1.594, 3.239, 0.92], [1.594, 5.196, 0.92], [1.594, 3.239, 0.92], [0.0, 7.792, 1.841], [0.0, 5.836, 1.841], [0.0, 2.599, 1.841], [0.0, 0.642, 1.841], [0.0, 5.196, 3.682], [0.0, 3.239, 3.682], [0.0, 0.002, 3.682], [0.0, 8.433, 3.682], [-1.588, 2.614, 4.616], [1.611, 5.851, 4.567], [1.59, 2.593, 4.611], [-1.616, 5.837, 4.592], [1.604, 5.185, 6.36], [-1.619, 5.204, 6.43], [-1.572, 3.258, 6.473], [1.585, 3.24, 6.474], [-0.001, 5.88, 7.133], [0.008, 7.805, 7.354], [-0.06, 0.631, 7.47], [-0.002, 2.648, 7.5], [0.602, 5.512, 9.196], [-2.68, 5.241, 9.298], [0.217, 7.951, 9.29], [0.186, 3.292, 9.336], [-1.482, 7.728, 10.688], [-1.447, 3.24, 10.904], [2.432, 5.48, 11.633], [-1.026, 3.665, 13.24], [0.139, 5.464, 13.586], [0.111, 8.984, 14.018], [0.084, 1.994, 14.064], [-0.991, 7.217, 16.889], [2.095, 5.532, 16.886], [-0.984, 3.834, 16.886], [0.072, 2.098, 19.748], [0.156, 5.521, 19.783], [0.106, 8.97, 19.666]]}}], "notes_on_the_results": {"notes": ["in cell 1 one or more of the contact's atoms have at least four N neighbours, as in their nitride, which the mixed layer's thickness can miss; the barrier is that of this reacted interface", "in its cell the two crystals have mixed, so the interface isn't abrupt: the barrier there is that of the mixed layer found, and not of the contact's own crystal and face, and the interface energy includes the heat of that reaction, as far as this thin cell and short search let it go", "the search could add or remove atoms at the chemical potentials given, as if from a reservoir, and the interface energy includes what that gained; had the two crystals been their only source, with pure elements left over, the same cells would give −2.08 J/m², or less if those elements reacted in turn"]}, "run_times": ["structure search with the learned potential PET-MAD (80 atoms): 424 s on 16 vCPUs (AMD EPYC).", "r²SCAN relaxation in our DFT code (80 atoms): 271 s on 16 vCPUs (AMD EPYC).", "r²SCAN single point in our DFT code (80 atoms): 559 s on 16 vCPUs (Intel Xeon)."]}